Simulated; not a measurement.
{"formula": "CaY3Mg8", "space_group": "P3m1", "property": "orbital make-up of the electronic states", "method": {"name": "r²SCAN, with Löwdin's projections of the states", "program": "our DFT code", "known_error": "In our tests on 61 crystals, our DFT code and VASP agreed within 0.05 eV on a centre and 1 point on a share nine times in ten, but another choice of orbitals often changes a share by 10 to 60% of itself, and typically moves a centre by 0.1 eV, or by 0.3 for an early metal's d and 0.7 for a metal's p."}, "notes": ["Our DFT code projects the states on free atoms' orbitals, made orthogonal by Löwdin's method, and our own script averages over energy, so counts and shares are approximate.", "A shell's centre is the mean energy of the middle 80% of its filled states, over all its element's atoms, and its marks are the means around their 10% and 90% points. Its count includes its share of the bonds, so a formally empty shell has one too.", "Energies are from the Fermi level, and states are counted down to −17 eV. A shell may have gaps between its marks, so its centre is a mean and needn't be a level. Weight in a distant band can pull a mark far out, and the centre too.", "Densities of states are of both spins, and are converged to about 5%, except beside narrow peaks and in dips. Those at the Fermi level are averaged over about 0.1 eV, so beside a steep edge they take in its tail.", "The rest of the states lies in shells that aren't named, such as most elements' outer s, or in no orbital, as between the atoms. Most metals' empty p shells aren't projected on, so their neighbours' counts and shares take in part of that weight.", "The empty d shell of Ca is projected on for the shares, and not for the counts.", "The d shells of Ca and Y are wide enough to take in part of the neighbours' states, so their weight in the filled states and at the Fermi level can be too high."], "structure": {"cell": {"a": 6.089, "c": 9.92}, "sites": [["Ca", "1a", 0, 0, 0], ["Y", "1a", 0, 0, 0.3769], ["Y", "1b", "1/3", "2/3", 0.5003], ["Y", "1b", "1/3", "2/3", 0.8685], ["Mg", "1c", "2/3", "1/3", 0.4338], ["Mg", "1c", "2/3", "1/3", 0.9351], ["Mg", "3d", 0.4956, 0.5044, 0.1888], ["Mg", "3d", 0.8364, 0.1636, 0.6836]], "relaxed_in": "r²SCAN", "starting_structure": "a calculated one from the Alexandria database"}, "values": {"filled_shells": {"Y 4d": {"electrons_per_atom": 2.4, "centre_eV": -1.11, "lower_mark_eV": -3.0, "upper_mark_eV": -0.2}}, "states_at_the_fermi_level_per_eV_per_atom": 0.76, "mean_states_per_eV_per_atom_in_ranges_from_the_fermi_level": {"−1.5 to 0 eV": 0.63, "−0.3 to 0 eV": 0.77, "0 to 0.3 eV": 0.88, "0 to 1.5 eV": 0.74}, "shares_at_the_fermi_level_percent": {"Y 4d": 54, "Ca 3d": 7, "the rest": 39}, "states_at_the_fermi_level_per_eV_per_atom_of_its_element": {"Ca 3d": 0.66, "Y 4d": 1.65}}, "ground_state": {"method": "r²SCAN", "program": "our DFT code", "energy_above_hull_meV_per_atom": 7, "magnetic_order": "none"}, "notes_on_the_results": {"notes": ["Within 1.5 eV of the Fermi level the density of states, per eV and atom and averaged over about 0.1 eV, is highest (1.05) at +0.55 eV. It stays above half of that from −1.23 to +1.08 eV. Within 1.5 eV of the Fermi level it is lowest (0.24) at +1.40 eV."]}, "run_times": {"this_property": ["Our DFT code, r²SCAN single point with density of states, 2 runs (12 atoms, 196 k-points, 1,183-point k-mesh for the density of states): 28 to 33 s each on 16 vCPUs (AMD EPYC).", "Of these, the runs added for the analysis of the shells (methods run: r²SCAN) used 7.5 vCPU-minutes.", "Of these, the runs added for the analysis of the Fermi level (methods run: r²SCAN) used 8.8 vCPU-minutes.", "A calculation may also rest on runs that weren't added for it."]}}